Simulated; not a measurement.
{"formula": "NiPd4Pt2", "space_group": "Cmmm", "property": "magnetic ground state among collinear orders", "method": {"name": "r²SCAN", "program": "dft", "known_error": "On metals of V to Ni other than oxides and halides in our tests, it told rightly whether a magnet has a net moment or is an antiferromagnet in 82 of 96, made strong magnets' net moments 14% too large on average, and gave moments to 13 of 22 that have no magnetic order. Its competing phases and elements may have used any of our builds. Put on one zero, their energies agreed within 0.13 meV per atom in nine of ten, but about one magnetic run in fifty ended in another state."}, "notes": ["The moments are spins alone, and a site's is that within a sphere whose radius is about 0.4 of its atom's shortest bond.", "A label such as Pd1 counts that element's sites, in the structure's order.", "The values with spin–orbit coupling rest on a further run, with no atom moved and the spins started along c. All the others leave it out.", "Moments that are too large can reverse the polarisation's sign, as they do in iron.", "In our tests r²SCAN made most magnetic metals' net moments too large, a few by over half. A weak moment can be several times too large, and even a large one may not be real."], "caution": "Some of these results are doubtful; see the notes after them.", "structure": {"cell": {"a": 2.726, "b": 27.605, "c": 2.725}, "sites": [["Ni", "2a", 0, 0, 0], ["Pd", "4i", 0, 0.1354, 0], ["Pd", "4j", 0, 0.4382, 0.5], ["Pt", "4j", 0, 0.2911, 0.5]], "relaxed_in": "r²SCAN", "starting_structure": "a calculated one from the Alexandria database"}, "values": {"magnetic_order": "ferromagnetic", "kind_of_order_is_decided_in_this_method": false, "net_moment_μB_per_formula_unit": 2.13, "magnetisation_T": 0.24, "site_moments_μB": {"Ni": 1.1, "Pd1": 0.14, "Pd2": 0.35, "Pt": 0.09}, "spin_polarisation_at_fermi_level_percent": -20, "with_spin_orbit": {"sizes_of_spin_moments_μB": {"Ni": 1.1, "Pd": {"from": 0.15, "to": 0.34}, "Pt": 0.09}, "net_spin_moment_μB_per_formula_unit": 2.14}, "without_it_on_the_same_k_points": {"sizes_of_spin_moments_μB": {"Ni": 1.11, "Pd": {"from": 0.2, "to": 0.36}, "Pt": 0.16}, "net_spin_moment_μB_per_formula_unit": 2.4}, "list_of_orders": [{"order": "spins opposed in none of the Ni–Ni pairs at 2.73 Å and all at 13.87 Å", "energy_meV_per_magnetic_atom": -5.0}, {"order": "parallel spins", "energy_meV_per_magnetic_atom": 0}, {"order": "spins opposed in none of the Ni–Ni pairs at 2.73 Å and half at 13.87 Å", "energy_meV_per_magnetic_atom": 0.6}, {"order": "spins opposed in 1/4 of the Ni–Ni pairs at 2.73 Å and 1/4 at 13.87 Å", "energy_meV_per_magnetic_atom": 51}, {"order": "spins opposed in all of the Ni–Ni pairs at 2.73 Å and half at 13.87 Å", "energy_meV_per_magnetic_atom": 74}]}, "ground_state": {"method": "r²SCAN", "program": "dft", "energy_above_hull_meV_per_atom": 75}, "notes_on_the_results": {"notes": ["By their coarse meshes of k-points, the list's energies can be several meV off.", "The polarisation is averaged over about 0.1 eV, and is negative since it favours the minority spin.", "The magnetic order is undecided, since the lowest states are too close to rank with confidence. One of them has opposed spins and no net moment, and the values are for another.", "This is the lowest state found from 11 collinear starts. The list's distances and energies, per Ni, are from rougher runs with fewer k-points, on the structure relaxed from parallel spins. With the two compared states relaxed and with the full k-points, the best other state lies within 0.1 meV per Ni of it. The list leaves out further states, from +78 up."]}}